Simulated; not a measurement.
{"material": "amorphous Mg₀.₈Si₀.₂O₁.₂ on monolayer MoSe₂", "family": "amorphous insulators on monolayer channels", "design": {"channel": "MoSe2", "host": "Mg", "guest": "Si", "share": 0.2, "nitrogen": 0}, "what": "one periodic stack of amorphous Mg₀.₈Si₀.₂O₁.₂ and monolayer MoSe₂, with two interfaces", "formula": "Mg56Mo12H8O88Se24Si14", "method": "A stack is periodic, with one perfect trigonal prismatic sheet of 12 formula units between the two faces of a film of the insulator. The film was melted and quenched alone by the learned potential PET-MAD, with every mass set to 25 u, and four hydrogens on each face, which extra anions balance (two H₂O in an oxide). Restraints kept it within 21 Å, the anions apart, and each hydrogen on an anion near its face. That potential, with D3's dispersion, laid the sheet on the film and set the stack's height. Then r²SCAN+rVV10 relaxed its atoms for up to about eight steps at Γ, and r²SCAN at one other k-point lined up the sheet and the film's middle by the potentials at their atoms. The insulator's edges are medians over 6 cells of the glass alone, which PET-MAD quenched and r²SCAN relaxed. They are from PBE0 with 1/ε∞ of exact exchange, in one snapshot of PET-MAD's zero-point and 300 K vibrations. The sheet is cut from the 2H crystal, as r²SCAN+rVV10 relaxes that. Its edges are the free sheet's in HSE06, each moved as spin–orbit coupling moves r²SCAN's. The code is our DFT code, but for the crystal, the spin–orbit shifts and the glass's ε∞, which are VASP's.", "check_against_measurements": {"summary": "This method failed its check, against 20 barriers for holes by photoemission on MoS₂ and WS₂ of one or more layers. A change of insulator was 1.31 eV off (root mean square), where 0.5 was allowed and predicting no change gives 1.28. The values were 1.0 eV off, and the worst, one each of TiO₂ and ZnO, 2.5 eV. Three changes of channel on silica were 0.95 eV off, against 0.57. Six conduction edges by internal photoemission were from 0.4 eV too low to 1.4 eV too high. These figures are from before hydrogen was tethered to the anions in the melt. The channel's gap, which the barrier for electrons subtracts, is unchecked, as are the density, the permittivity and the bonds.", "properties": {}}, "caveats": ["The barriers rest on the dipoles of the film's faces, which the potential and the assumed amount of hydrogen set, and the standard errors leave that out. The potential feels no long-range field, and nothing keeps a film unpolarised. So a stack's barriers are for the film's middle, between faces whose own can differ by 2 eV. An insulator that is grown on a sheet may meet it quite differently, and its screening of the sheet's gap isn't included.", "A stack has a gap if r²SCAN gives it over 0.3 eV at its one k-point. The others are averaged in, and the mean is unsound if they are the majority.", "By our own rule, a cell is partly crystallised if its cations' strongest Bragg peak is over half a perfect crystal's. Glassy ones have 0.15 to 0.4 of it, and some lie between.", "The hybrid's gaps of these glasses can miss those of real films by about 2 eV either way. Silica's is 9.9 eV against a measured 8.9 (Afanas'ev and Stesmans, 2000).", "The quick quench leaves defects in some films, such as molecules of water, or silicon with under four anions."], "this_stack": {"electron_barrier_ev": 2.733, "hole_barrier_ev": 2.082, "r2scan_gap_at_one_k_point_ev": 1.304}, "mean_of_all_stacks": {"electron_barrier_ev": 2.784, "hole_barrier_ev": 2.032, "percent_with_a_gap": 100.0}, "partly_crystallised": false, "strongest_bragg_peak_of_the_cations": 0.162, "closest_pair_across_without_hydrogen": {"atoms": "Se–O", "angstrom": 2.92}, "hydrogens_on_no_anion": 0, "oxygens_with_two_or_more_hydrogens": 0, "silicons_with_under_four_anions": 0, "quench_ps": 14.7, "structure_from_learned_potential": {"lattice_angstrom": [[11.46, 0.0, 0.0], [-5.73, 9.924, 0.0], [0.0, 0.0, 25.23]], "sites_fractional": [["Mo", 0.1525, 0.6459, 0.0627], ["Se", 0.8186, 0.3124, 0.9975], ["Se", 0.8184, 0.3106, 0.1288], ["Mo", 0.3178, 0.9771, 0.0608], ["Se", 0.9851, 0.6447, 0.9975], ["Se", 0.9863, 0.6466, 0.1289], ["Mo", 0.1511, 0.1454, 0.0616], ["Se", 0.8178, 0.8116, 0.9964], ["Se", 0.8193, 0.8133, 0.1282], ["Mo", 0.3185, 0.4794, 0.0623], ["Se", 0.9847, 0.1459, 0.9963], ["Se", 0.9854, 0.1449, 0.1279], ["Mo", 0.4848, 0.812, 0.062], ["Se", 0.1517, 0.4788, 0.9972], ["Se", 0.1519, 0.479, 0.1283], ["Mo", 0.4832, 0.3112, 0.0627], ["Se", 0.1505, 0.9777, 0.9957], ["Se", 0.1498, 0.9757, 0.1253], ["Mo", 0.6529, 0.6461, 0.0633], ["Se", 0.3187, 0.3126, 0.9964], ["Se", 0.3173, 0.3132, 0.1274], ["Mo", 0.819, 0.9792, 0.062], ["Se", 0.487, 0.6447, 0.9971], ["Se", 0.4848, 0.6463, 0.1279], ["Mo", 0.6512, 0.1455, 0.0623], ["Se", 0.3188, 0.8106, 0.996], ["Se", 0.3191, 0.8132, 0.1277], ["Mo", 0.8207, 0.4787, 0.0641], ["Se", 0.4853, 0.1459, 0.996], ["Se", 0.4811, 0.1439, 0.1264], ["Mo", 0.9833, 0.8103, 0.0618], ["Se", 0.6531, 0.4764, 0.0001], ["Se", 0.6515, 0.4782, 0.1288], ["Mo", 0.9852, 0.3117, 0.0628], ["Se", 0.6516, 0.9795, 0.9963], ["Se", 0.6521, 0.9782, 0.1271], ["O", 0.4075, 0.4414, 0.51], ["O", 0.9326, 0.708, 0.8442], ["Mg", 0.688, 0.2888, 0.2751], ["O", 0.0829, 0.9629, 0.5288], ["O", 0.3441, 0.6533, 0.4566], ["O", 0.4316, 0.5052, 0.2589], ["Mg", 0.9329, 0.4729, 0.6361], ["Mg", 0.8069, 0.5057, 0.8443], ["O", 0.7403, 0.2383, 0.452], ["O", 0.6199, 0.3615, 0.8227], ["Mg", 0.2552, 0.781, 0.4539], ["Mg", 0.6524, 0.5374, 0.6473], ["Mg", 0.6983, 0.9343, 0.815], ["O", 0.3636, 0.1949, 0.8017], ["O", 0.4649, 0.3912, 0.6219], ["Mg", 0.065, 0.3437, 0.5649], ["Mg", 0.1181, 0.8482, 0.349], ["O", 0.5387, 0.1744, 0.6573], ["Si", 0.7886, 0.0312, 0.5612], ["O", 0.8082, 0.2035, 0.2923], ["O", 0.689, 0.1753, 0.7495], ["Si", 0.1909, 0.5143, 0.4501], ["O", 0.9385, 0.6119, 0.358], ["O", 0.002, 0.8964, 0.6372], ["Mg", 0.6861, 0.352, 0.7413], ["O", 0.1618, 0.8807, 0.4289], ["Mg", 0.463, 0.2325, 0.5802], ["Si", 0.0387, 0.7825, 0.6619], ["O", 0.9294, 0.7307, 0.7102], ["O", 0.7363, 0.6556, 0.5837], ["O", 0.2889, 0.8333, 0.8696], ["Mg", 0.5108, 0.7303, 0.7162], ["O", 0.9587, 0.2007, 0.3649], ["Mg", 0.2436, 0.9317, 0.548], ["Mg", 0.3989, 0.2306, 0.3541], ["Mg", 0.0423, 0.6162, 0.5376], ["O", 0.2591, 0.2791, 0.327], ["O", 0.4141, 0.9793, 0.7423], ["Si", 0.4896, 0.3562, 0.7977], ["O", 0.2859, 0.445, 0.711], ["O", 0.1289, 0.6995, 0.7802], ["Mg", 0.7305, 0.5792, 0.5143], ["O", 0.6235, 0.7328, 0.3765], ["Mg", 0.1016, 0.6973, 0.8587], ["Mg", 0.7987, 0.7631, 0.852], ["Mg", 0.8427, 0.8491, 0.6957], ["O", 0.3844, 0.6658, 0.3167], ["Mg", 0.0913, 0.1394, 0.5172], ["O", 0.9258, 0.1583, 0.5395], ["O", 0.6445, 0.6769, 0.4775], ["Mg", 0.6316, 0.319, 0.4254], ["O", 0.9707, 0.499, 0.8798], ["O", 0.7309, 0.3602, 0.3553], ["O", 0.386, 0.6949, 0.775], ["O", 0.766, 0.9706, 0.6209], ["Mg", 0.8208, 0.8808, 0.3554], ["Si", 0.3775, 0.3195, 0.4697], ["O", 0.0795, 0.4937, 0.6861], ["Mg", 0.9303, 0.7931, 0.5685], ["Mg", 0.4641, 0.6275, 0.5026], ["O", 0.1557, 0.4079, 0.497], ["O", 0.2575, 0.1271, 0.2317], ["O", 0.9162, 0.0537, 0.7116], ["O", 0.8739, 0.8946, 0.7887], ["O", 0.3061, 0.0622, 0.6029], ["Si", 0.3257, 0.7693, 0.3156], ["O", 0.8654, 0.1099, 0.8105], ["Mg", 0.9233, 0.5792, 0.4349], ["O", 0.2817, 0.0279, 0.3255], ["Mg", 0.259, 0.4632, 0.3179], ["O", 0.0032, 0.1396, 0.2666], ["O", 0.551, 0.9814, 0.8222], ["O", 0.3363, 0.6852, 0.6724], ["Mg", 0.5008, 0.8935, 0.5278], ["Mg", 0.3284, 0.3981, 0.5801], ["Mg", 0.2815, 0.773, 0.7329], ["Si", 0.6826, 0.2775, 0.6331], ["O", 0.8335, 0.4855, 0.2701], ["O", 0.1982, 0.4516, 0.3938], ["O", 0.4029, 0.9604, 0.4872], ["Mg", 0.0191, 0.5399, 0.2942], ["O", 0.857, 0.9002, 0.4354], ["O", 0.6028, 0.8811, 0.4609], ["Mg", 0.7874, 0.2679, 0.5279], ["O", 0.194, 0.8439, 0.6789], ["Mg", 0.3758, 0.3406, 0.6899], ["O", 0.7074, 0.8711, 0.2844], ["O", 0.2556, 0.1415, 0.7037], ["Si", 0.2294, 0.5191, 0.673], ["Mg", 0.5165, 0.5883, 0.8732], ["O", 0.6683, 0.0589, 0.5443], ["Mg", 0.3415, 0.979, 0.8214], ["Mg", 0.035, 0.5216, 0.7577], ["O", 0.173, 0.7172, 0.2985], ["O", 0.4722, 0.1486, 0.4054], ["O", 0.4139, 0.22, 0.5028], ["Mg", 0.3764, 0.314, 0.2591], ["O", 0.5285, 0.3865, 0.7347], ["O", 0.2319, 0.7556, 0.546], ["O", 0.9349, 0.6911, 0.5021], ["O", 0.6259, 0.9324, 0.7304], ["Si", 0.7913, 0.5135, 0.3291], ["O", 0.8548, 0.4335, 0.7794], ["Si", 0.9471, 0.0569, 0.7744], ["O", 0.7458, 0.4259, 0.6646], ["O", 0.4306, 0.4493, 0.8185], ["Mg", 0.3541, 0.0371, 0.6751], ["O", 0.1627, 0.2309, 0.5846], ["O", 0.1086, 0.1481, 0.7853], ["Mg", 0.5779, 0.6645, 0.3038], ["Mg", 0.4352, 0.0099, 0.3553], ["O", 0.0931, 0.5834, 0.4546], ["O", 0.9534, 0.4301, 0.5619], ["O", 0.4291, 0.9103, 0.2856], ["O", 0.9973, 0.6711, 0.6145], ["Mg", 0.7889, 0.2131, 0.3768], ["Mg", 0.4861, 0.7736, 0.3973], ["Mg", 0.0179, 0.7869, 0.7779], ["Mg", 0.7737, 0.0836, 0.6816], ["Mg", 0.1408, 0.2597, 0.3914], ["Mg", 0.2921, 0.4991, 0.7948], ["O", 0.6285, 0.7765, 0.8548], ["O", 0.5896, 0.1162, 0.2337], ["Mg", 0.6556, 0.7685, 0.6021], ["Mg", 0.6274, 0.5729, 0.4065], ["Si", 0.5675, 0.0221, 0.7594], ["O", 0.6838, 0.5799, 0.8862], ["O", 0.7303, 0.5029, 0.4467], ["O", 0.4639, 0.3813, 0.4151], ["O", 0.3419, 0.8181, 0.3791], ["Mg", 0.3123, 0.6874, 0.5942], ["Mg", 0.5838, 0.0573, 0.4449], ["Si", 0.9646, 0.2339, 0.2996], ["Mg", 0.1515, 0.0808, 0.6236], ["Mg", 0.0053, 0.8675, 0.4615], ["O", 0.7757, 0.8945, 0.5312], ["O", 0.2178, 0.2096, 0.4522], ["O", 0.6184, 0.0305, 0.3679], ["Mg", 0.8607, 0.2731, 0.7973], ["O", 0.6606, 0.3043, 0.571], ["O", 0.6857, 0.5678, 0.3308], ["Mg", 0.4182, 0.778, 0.847], ["O", 0.5007, 0.2602, 0.2858], ["Si", 0.2223, 0.1109, 0.7674], ["Mg", 0.1243, 0.0776, 0.2963], ["Mg", 0.3926, 0.0688, 0.2571], ["O", 0.2304, 0.4885, 0.6091], ["O", 0.9958, 0.9153, 0.3349], ["Si", 0.7204, 0.8407, 0.4698], ["Mg", 0.3199, 0.0585, 0.452], ["O", 0.4877, 0.7375, 0.5655], ["Mg", 0.641, 0.0095, 0.2897], ["O", 0.0699, 0.399, 0.291], ["O", 0.3403, 0.5861, 0.8749], ["O", 0.8031, 0.2433, 0.6412], ["O", 0.6489, 0.7079, 0.678], ["O", 0.085, 0.4082, 0.8021], ["O", 0.1773, 0.962, 0.7862], ["H", 0.2079, 0.1103, 0.1992], ["H", 0.4154, 0.545, 0.2282], ["H", 0.6212, 0.1057, 0.1997], ["H", 0.7789, 0.9047, 0.2583], ["H", 0.9719, 0.4713, 0.9157], ["H", 0.2795, 0.5545, 0.9047], ["H", 0.0717, 0.4367, 0.837], ["H", 0.7079, 0.5806, 0.9228]]}, "structure_after_r2scan": {"lattice_angstrom": [[11.46, 0.0, 0.0], [-5.73, 9.924, 0.0], [0.0, 0.0, 25.23]], "sites_fractional": [["Mo", 0.1216, 0.6146, 0.0589], ["Se", 0.7877, 0.2809, 0.9936], ["Se", 0.7898, 0.2802, 0.1251], ["Mo", 0.2868, 0.9455, 0.0577], ["Se", 0.9533, 0.6145, 0.9938], ["Se", 0.9562, 0.6151, 0.1258], ["Mo", 0.1206, 0.1142, 0.0585], ["Se", 0.7886, 0.7812, 0.9935], ["Se", 0.7884, 0.7817, 0.1255], ["Mo", 0.2884, 0.4484, 0.0579], ["Se", 0.9541, 0.1135, 0.9925], ["Se", 0.9547, 0.1138, 0.1252], ["Mo", 0.4544, 0.7814, 0.058], ["Se", 0.1209, 0.4474, 0.9929], ["Se", 0.122, 0.4476, 0.1246], ["Mo", 0.4526, 0.2788, 0.0593], ["Se", 0.1198, 0.9464, 0.9923], ["Se", 0.121, 0.9464, 0.1239], ["Mo", 0.6228, 0.614, 0.0597], ["Se", 0.2881, 0.2805, 0.9923], ["Se", 0.2874, 0.2842, 0.1236], ["Mo", 0.7882, 0.948, 0.0589], ["Se", 0.4583, 0.6144, 0.9931], ["Se", 0.4545, 0.6153, 0.124], ["Mo", 0.6204, 0.1139, 0.0591], ["Se", 0.2872, 0.7796, 0.9918], ["Se", 0.2884, 0.7809, 0.1245], ["Mo", 0.7892, 0.4471, 0.0604], ["Se", 0.4539, 0.1134, 0.9924], ["Se", 0.4505, 0.1113, 0.1239], ["Mo", 0.954, 0.7806, 0.0593], ["Se", 0.6214, 0.4439, 0.996], ["Se", 0.6204, 0.4457, 0.1261], ["Mo", 0.9549, 0.2797, 0.0588], ["Se", 0.6218, 0.9489, 0.9925], ["Se", 0.6205, 0.9463, 0.1245], ["O", 0.4216, 0.4497, 0.5126], ["O", 0.9295, 0.7024, 0.8472], ["Mg", 0.6916, 0.2946, 0.2749], ["O", 0.1049, 0.9692, 0.5272], ["O", 0.3562, 0.6665, 0.4534], ["O", 0.4391, 0.5102, 0.2565], ["Mg", 0.944, 0.4845, 0.6349], ["Mg", 0.8097, 0.5035, 0.8435], ["O", 0.7447, 0.2432, 0.4519], ["O", 0.6131, 0.3609, 0.8414], ["Mg", 0.2657, 0.7921, 0.4532], ["Mg", 0.6722, 0.5533, 0.6458], ["Mg", 0.7226, 0.9545, 0.84], ["O", 0.3635, 0.1941, 0.8079], ["O", 0.4807, 0.4043, 0.6256], ["Mg", 0.0773, 0.3545, 0.5641], ["Mg", 0.1237, 0.8555, 0.3471], ["O", 0.5602, 0.1947, 0.6707], ["Si", 0.8099, 0.0394, 0.5638], ["O", 0.8133, 0.209, 0.2893], ["O", 0.7001, 0.1733, 0.7551], ["Si", 0.2026, 0.5278, 0.4494], ["O", 0.9426, 0.617, 0.357], ["O", 0.0216, 0.9144, 0.6355], ["Mg", 0.6823, 0.337, 0.7351], ["O", 0.172, 0.8896, 0.4259], ["Mg", 0.4694, 0.2485, 0.5794], ["Si", 0.0512, 0.7985, 0.6637], ["O", 0.9366, 0.7533, 0.7102], ["O", 0.7525, 0.6682, 0.5825], ["O", 0.2926, 0.8412, 0.8701], ["Mg", 0.5161, 0.7378, 0.7144], ["O", 0.964, 0.2059, 0.3619], ["Mg", 0.2625, 0.9428, 0.5522], ["Mg", 0.4014, 0.2356, 0.3544], ["Mg", 0.0528, 0.6218, 0.5353], ["O", 0.2625, 0.285, 0.3267], ["O", 0.4205, 0.9893, 0.7507], ["Si", 0.4939, 0.3558, 0.8074], ["O", 0.2964, 0.4552, 0.7111], ["O", 0.1275, 0.7054, 0.7803], ["Mg", 0.741, 0.595, 0.5122], ["O", 0.6304, 0.7406, 0.3743], ["Mg", 0.1051, 0.6986, 0.8581], ["Mg", 0.7987, 0.7591, 0.8628], ["Mg", 0.851, 0.8693, 0.6847], ["O", 0.3896, 0.6717, 0.3135], ["Mg", 0.1101, 0.1433, 0.5213], ["O", 0.9468, 0.1645, 0.5411], ["O", 0.6498, 0.6872, 0.4765], ["Mg", 0.6367, 0.326, 0.425], ["O", 0.9739, 0.4957, 0.8782], ["O", 0.7361, 0.3655, 0.3546], ["O", 0.3918, 0.6996, 0.7752], ["O", 0.7949, 0.9775, 0.6235], ["Mg", 0.8263, 0.8847, 0.3543], ["Si", 0.3841, 0.3284, 0.4707], ["O", 0.0851, 0.4998, 0.6867], ["Mg", 0.9492, 0.8018, 0.5682], ["Mg", 0.4668, 0.6324, 0.5017], ["O", 0.1771, 0.4325, 0.4992], ["O", 0.2623, 0.1334, 0.229], ["O", 0.9051, 0.0433, 0.7236], ["O", 0.8831, 0.9129, 0.8122], ["O", 0.3283, 0.0759, 0.6073], ["Si", 0.332, 0.776, 0.3139], ["O", 0.8786, 0.1292, 0.8213], ["Mg", 0.93, 0.5853, 0.4339], ["O", 0.2857, 0.0347, 0.3233], ["Mg", 0.2625, 0.4701, 0.318], ["O", 0.0108, 0.1488, 0.2628], ["O", 0.5685, 0.9737, 0.8231], ["O", 0.3401, 0.6932, 0.6727], ["Mg", 0.5205, 0.9078, 0.5277], ["Mg", 0.3438, 0.4137, 0.5841], ["Mg", 0.2869, 0.7811, 0.7351], ["Si", 0.6917, 0.2831, 0.6349], ["O", 0.8374, 0.4907, 0.2691], ["O", 0.2026, 0.4583, 0.3936], ["O", 0.4149, 0.9691, 0.4881], ["Mg", 0.0236, 0.5466, 0.2943], ["O", 0.8662, 0.9046, 0.4345], ["O", 0.6182, 0.8976, 0.4597], ["Mg", 0.7903, 0.271, 0.5286], ["O", 0.2057, 0.8594, 0.682], ["Mg", 0.398, 0.3581, 0.6956], ["O", 0.7132, 0.8777, 0.2821], ["O", 0.2682, 0.1571, 0.708], ["Si", 0.2358, 0.5273, 0.6737], ["Mg", 0.5076, 0.5901, 0.8768], ["O", 0.6878, 0.0664, 0.55], ["Mg", 0.3366, 0.9888, 0.8226], ["Mg", 0.0301, 0.5282, 0.7561], ["O", 0.1783, 0.7236, 0.2976], ["O", 0.4759, 0.1537, 0.405], ["O", 0.4194, 0.2263, 0.5026], ["Mg", 0.38, 0.3192, 0.2596], ["O", 0.5399, 0.3865, 0.7451], ["O", 0.2399, 0.7627, 0.546], ["O", 0.9443, 0.6981, 0.501], ["O", 0.6104, 0.9364, 0.7182], ["Si", 0.7955, 0.5188, 0.3282], ["O", 0.847, 0.4351, 0.7778], ["Si", 0.9497, 0.0627, 0.7857], ["O", 0.7588, 0.4376, 0.6619], ["O", 0.4274, 0.4479, 0.8229], ["Mg", 0.3714, 0.051, 0.681], ["O", 0.1845, 0.2412, 0.5866], ["O", 0.1141, 0.1608, 0.7888], ["Mg", 0.5838, 0.6707, 0.3018], ["Mg", 0.4386, 0.0171, 0.3534], ["O", 0.1026, 0.5941, 0.4532], ["O", 0.9582, 0.4354, 0.5609], ["O", 0.4337, 0.917, 0.283], ["O", 0.0099, 0.6848, 0.6167], ["Mg", 0.7949, 0.2194, 0.3755], ["Mg", 0.499, 0.7879, 0.3958], ["Mg", 0.0128, 0.7925, 0.7807], ["Mg", 0.7776, 0.0866, 0.684], ["Mg", 0.1441, 0.2663, 0.392], ["Mg", 0.2939, 0.5028, 0.7938], ["O", 0.6285, 0.7807, 0.8685], ["O", 0.5929, 0.1246, 0.231], ["Mg", 0.6637, 0.7738, 0.5997], ["Mg", 0.6314, 0.58, 0.4055], ["Si", 0.5753, 0.0196, 0.7615], ["O", 0.6723, 0.5835, 0.8944], ["O", 0.7363, 0.5109, 0.4457], ["O", 0.4685, 0.3885, 0.4154], ["O", 0.3513, 0.8266, 0.377], ["Mg", 0.3217, 0.6966, 0.5943], ["Mg", 0.5874, 0.0649, 0.442], ["Si", 0.9698, 0.2404, 0.2968], ["Mg", 0.1766, 0.0995, 0.6304], ["Mg", 0.0176, 0.8748, 0.4609], ["O", 0.7871, 0.9023, 0.5311], ["O", 0.2236, 0.2219, 0.4537], ["O", 0.6232, 0.0383, 0.3654], ["Mg", 0.8676, 0.2824, 0.7989], ["O", 0.6579, 0.2944, 0.5732], ["O", 0.6889, 0.5717, 0.3297], ["Mg", 0.4232, 0.7845, 0.8464], ["O", 0.5038, 0.2646, 0.2855], ["Si", 0.2248, 0.1202, 0.7708], ["Mg", 0.1284, 0.0842, 0.2951], ["Mg", 0.3961, 0.0746, 0.2555], ["O", 0.2375, 0.4971, 0.6098], ["O", 0.9994, 0.9199, 0.3315], ["Si", 0.7312, 0.8515, 0.4696], ["Mg", 0.326, 0.0639, 0.4537], ["O", 0.4964, 0.7454, 0.5643], ["Mg", 0.6454, 0.015, 0.2875], ["O", 0.0748, 0.4058, 0.2894], ["O", 0.3318, 0.5899, 0.8745], ["O", 0.8118, 0.2484, 0.6434], ["O", 0.6548, 0.7145, 0.6755], ["O", 0.0868, 0.4173, 0.7989], ["O", 0.172, 0.9677, 0.787], ["H", 0.2059, 0.1155, 0.1985], ["H", 0.4165, 0.5503, 0.2276], ["H", 0.6365, 0.1275, 0.1981], ["H", 0.7868, 0.9135, 0.2569], ["H", 0.977, 0.4604, 0.9124], ["H", 0.2657, 0.5555, 0.9022], ["H", 0.0761, 0.4431, 0.8347], ["H", 0.65, 0.4951, 0.9057]]}, "definitions": "The barrier for holes is the channel's valence edge less the insulator's, and that for electrons is the insulator's conduction edge less the channel's. By our own rule, the glass's valence edge passes over one filled level for every 20 anions, which in oxides usually puts it 0.2 to 0.7 eV under the highest, and with nitrogen can put it further. Its conduction edge passes over up to as many empty levels that are spread over fewer than ten atoms.", "run_times": ["r²SCAN and HSE06 on the channel in our DFT code, 2 runs (3 to 12 atoms): 10 to 58 s each on 16 vCPUs (AMD EPYC).", "melt, quench and vibrations of the glass with PET-MAD, 6 runs (132 atoms): 2,830 to 3,625 s each on 4 vCPUs (AMD EPYC).", "r²SCAN relaxation of the glass in our DFT code, 6 runs (132 atoms): 139 to 285 s each on 16 vCPUs (AMD EPYC, Intel Xeon).", "levels of the glass in our DFT code, once with HSE06 and twice with dielectric-dependent PBE0, 6 runs (132 atoms): 309 to 537 s each on 16 vCPUs (AMD EPYC, Intel Xeon).", "melt and quench of the film with PET-MAD, 16 runs (166 atoms): 2,121 to 3,254 s each on 4 vCPUs (AMD EPYC).", "relaxation of the sheet on the film with PET-MAD and D3, 16 runs (202 atoms): 334 to 892 s each on 4 vCPUs (AMD EPYC, Intel Xeon).", "r²SCAN+rVV10 relaxation of the stack in our DFT code, 16 runs (202 atoms): 70 to 158 s each on 16 vCPUs (AMD EPYC, Intel Xeon)."]}